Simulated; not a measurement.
{"formula": "KBaGdWO6", "space_group": "F-43m", "property": "Mössbauer parameters", "of": {"nucleus": "155Gd"}, "method": {"name": "r²SCAN", "program": "dft", "known_error": "In our tests its isomer shifts missed 17 measured ones by 0.02 mm/s on average, of a range of 0.7."}, "notes": ["The parameters are for atoms at rest. Velocities are for the γ ray of 86.5 keV.", "The isomer shift is against a source in SmPd₃, from the density at the nucleus by a straight line that is fitted to the measured shifts of 17 sites. Thirteen of those sites are in closely related silicides, and none is in an oxide.", "The values leave out spin–orbit coupling.", "The remaining notes are on the crystal's structure and ground state.", "The gap in r²SCAN is typically 20 to 30% too narrow, by our tests.", "r²SCAN can choose the wrong magnetic order, or give one to a crystal that really has none."], "caution": "The crystal's structure or ground state is in some doubt; see the notes after the results.", "values": {"sites": {"Gd": {"isomer_shift_mm_per_s": 0.47, "quadrupole_coupling_mm_per_s": 0}}}, "structure": {"cell": {"a": 8.402}, "sites": [["K", "4a", 0, 0, 0], ["Ba", "4b", 0.5, 0.5, 0.5], ["Gd", "4c", 0.25, 0.25, 0.25], ["W", "4d", 0.75, 0.75, 0.75], ["O", "24g", 0.5209, 0.25, 0.25]], "relaxed_in": "r²SCAN", "starting_structure": "a calculated one from the Materials Project"}, "ground_state": {"method": "r²SCAN", "program": "dft", "energy_above_hull_meV_per_atom": 1, "magnetic_order": "ferromagnetic", "kind_of_order_is_decided_in_this_method": false}, "notes_on_the_results": {"notes": ["No hyperfine field is given, since in our tests at Eu and Gd its contact part was 3 to 8 times the whole measured field.", "The remaining notes are on the crystal's structure and ground state.", "The magnetic order is undecided, since the lowest states are too close to rank with confidence.", "The gap depends on the order: in r²SCAN and on the same k-points, another state, with opposed spins and no net moment, has a gap that is 0.08 eV wider."]}, "run_times": {"this_property": ["r²SCAN single point with electric field gradients (10 atoms, 8×8×8 k-mesh, spin-polarised): 88 s on 4 vCPUs (Intel Xeon)."]}}